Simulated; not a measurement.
{"film": "amorphous In–Ga oxide (In:Ga = 1:2)", "defect": "one H in an oxygen vacancy", "method": "Plane-wave PAW DFT in VASP 6.6.1, with the potentials In_d, Ga_d_GW, Zn, O and H, at 450 eV, in a periodic amorphous cell of about 72 metal atoms, made self-consistent at the one k-point (¼, ¼, ¼). Each run begins with a rough one in PBEsol, which in a charged cell gives a BRMIX warning, as it starts from neutral atoms. Every run is a single point at a structure that r²SCAN relaxed in our DFT code, in a cell that a learned potential had quenched. A defect's structure is a minimum from a search about one site. It needn't be the lowest there, nor its charge the stable one. The cell has one defect for about 100 O, and a uniform background cancels any charge. Its O are matched to the perfect film's by the least movement, which also names any vacant site, and a distance from the defect is from the nearest of that site and its H. r²SCAN and LAK are meta-GGAs, and HSE06 is a screened hybrid. A shift is a core electron's binding energy, as XPS sees it, less its element's mean in the perfect cell. An initial-state shift has no hole, and is that of the depth of r²SCAN's 1s level, for the metals too. A shift with the hole comes from the cost in total energy of taking an electron from one atom's O 1s, In 3d, Ga 2p or Zn 2p shell and out of the cell, while the valence electrons relax, without spin, and the atoms and the other core electrons are held. That cost less the 1s level's depth is set against its mean over eight O, or two atoms of that metal, drawn at random from the perfect cell, and the difference is added to the initial-state shift. A defect's cell is aligned with the perfect one on the levels of the half of the atoms that lie furthest from the defect. The atoms described are any hydroxyl's O, the nearest metal to any H on metal and, where electrons are trapped, the nearby metal or pair of metals whose spheres gain most s electrons in r²SCAN. Beside an H, those must also match the metals that hold the electrons in our DFT code. If that leaves no O or no metal, the most changed one is added, which is that within 4 Å whose 1s level the defect moves most, up or down. In, Ga and Zn count as bonded to O within 2.65, 2.35 and 2.5 Å, and to H within 2.45, 2.2 and 2.25, and H to O within 1.3.", "film's_making": "The film is modelled by 8 cubic, periodic and stoichiometric cells of 180 atoms, with no surface and no hydrogen of their own. A learned potential cooled each from a melt, at 10 K/ps from 1,900 to 700 K, at no pressure. r²SCAN relaxed the cells to zero pressure, though a cube keeps a shear stress of about 1 GPa, and aged them: it put a vacancy (neutral, and +2) or a proton at each O, or a hydride beside each metal atom, relaxed, undid that and relaxed again, and kept any form that was over 0.04 eV lower with no O–O or metal–metal bond. A wider search can still find lower ones. A sputtered or ALD film isn't made so, and its structure may differ.", "known_errors": "An initial-state shift can have the wrong sign beside a defect: in our first 450 or so defects, r²SCAN's hole added 0.4 to 1.0 eV at a hydroxyl, and took 0.3 to 1.0 eV from a metal with trapped electrons, 0.2 ± 0.1 from a hydride's metal and 0.1 ± 0.2 from an O beside a vacancy. Beside a charged defect that was alone, with no free carriers, the shifts would be roughly 0.2 eV higher for each positive charge and lower for each negative one, which can be 100% of them, and that isn't added. The few drawn atoms leave the zero of the shifts with a hole unsure by about 0.04 eV, or 8% of a shift of 0.5 eV. In five defects' cells, a cutoff of 600 eV or four k-points moved r²SCAN's shifts by at most 0.01 eV, or 2% of their mean size. Between gases, such shifts were within about 5% of those of PySCF with all electrons, though each metal had only two or three gases. No larger cell was tried, and no second code has repeated a film.", "lab_check": "Against hydroxyls' measured O 1s shifts in eight crystalline hydroxides and oxyhydroxides, r²SCAN's were 14% (0.16 eV) off on average, mostly too small, which passes our bar of 25%. LAK's and HSE06's were 12% off. In amorphous InGaZnO₄, ZnGa₂O₄ and ZnAl₂O₄, seven separations of O 1s from a metal's line, less the same in that metal's own oxide, were 92% (0.23 eV) off in r²SCAN, which misses that bar, though the sources themselves scatter by 0.1 to 0.3 eV. The shifts of metal–metal bonds in GaSe and InSe had the right sign and were 33% too small, but are too few for a test. No shift at a vacancy or a hydride was checked.", "series": "XPS shifts: single H atoms in oxygen vacancies in amorphous In–Ga oxide (In:Ga = 1:2)", "cell": {"name": "cell 3, site 121", "atoms_with_no_defect": "In24 Ga48 O108", "side_Å": 12.97, "film's_density_g/cm³": 5.82}, "charge": "+1", "hydrogen_is": "H on metal", "metals_about_the_vacant_site_in_the_perfect_film": "InGa2", "atoms_within_4_Å_of_the_defect_or_described_below,_by_their_numbers_in_this_cell,_xyz_in_Å": "the vacant site: -0.20 -0.18 -0.24; H 179: 0.00 0.00 0.00; Ga 48: -0.55 0.40 1.45; Ga 50: -1.29 0.60 -1.57; In 18: 1.78 -0.67 -0.76; O 137: -1.56 -1.19 -1.49; O 164: 0.47 0.66 -2.41; O 94: 1.16 -2.09 0.61; O 135: -1.93 1.68 -0.18; O 112: 0.09 2.13 1.59; O 114: 2.50 1.03 0.21; O 123: -2.25 -0.36 1.62; O 170: 0.44 -0.36 2.86; Ga 51: -2.82 -1.62 0.06; Ga 34: 0.06 -3.42 -0.11; O 166: -1.64 -3.03 0.68; O 144: 2.06 -1.57 -2.58; In 16: 1.91 2.99 0.59; Ga 38: 0.92 -0.75 -3.76; O 84: -2.42 1.37 -2.82; Ga 28: -3.52 1.12 0.97; Ga 44: 1.55 2.14 -2.79; O 91: -4.04 -0.18 -0.37; Ga 25: 1.88 0.73 3.29; Ga 47: -1.72 -2.50 -2.97; O 174: -1.11 -3.79 -1.65", "atoms": [{"line": "O 1s of atom 84", "is": "the most changed O within 4 Å", "neighbours_(and_how_many_O_each_metal_has)": "Ga at 1.85 Å (4 O), Ga at 1.87 Å (4 O), In at 2.21 Å (5 O)", "from_the_defect_Å": 3.74, "in_the_perfect_film": "Ga at 1.91 Å (5 O), Ga at 2.00 Å (5 O), In at 2.10 Å (5 O)", "moved_from_there_Å": 0.29, "initial-state_shift_in_r²SCAN_eV": 0.28, "of_which_the_change_from_the_perfect_film_eV": 0.9, "shift_with_the_hole_eV": {"r²SCAN": 0.35, "LAK": 0.39, "HSE06": 0.37}}, {"line": "Ga 2p of atom 48", "is": "the nearest metal to an H on metal", "neighbours": "O at 1.85, 1.87 and 1.88 Å; H at 1.60 Å; nearest metal Ga at 3.06 Å", "from_the_defect_Å": 1.6, "in_the_perfect_film": "O at 1.82, 1.86, 1.88 and 1.89 Å; nearest metal Ga at 3.06 Å", "moved_from_there_Å": 0.06, "initial-state_shift_in_r²SCAN_eV": 0.47, "of_which_the_change_from_the_perfect_film_eV": 0.42, "shift_with_the_hole_eV": {"r²SCAN": 0.31, "LAK": 0.3, "HSE06": 0.3}}], "other_atoms_within_4_Å": {"columns": "the atom (and its neighbours), its distance from the defect in Å, its initial-state shift in r²SCAN, and the change in that from the perfect film, in eV", "rows": ["Ga 50 (4 O and 1 H, was 5 O) 1.89 0.32 0.67", "In 18 (5 O and 1 H, was 5 O) 2.05 0.81 0.53", "O 137 (Ga3) 2.11 -0.02 0.59", "O 164 (InGa3, was Ga3) 2.42 1.56 0.81", "O 94 (In2Ga) 2.47 -0.06 0.36", "O 135 (InGa2) 2.54 0.02 0.50", "O 112 (InGa2) 2.66 0.04 0.10", "O 114 (In2Ga) 2.72 0.40 0.13", "O 123 (Ga4) 2.77 0.66 0.13", "O 170 (InGa2) 2.91 0.70 0.08", "Ga 51 (6 O, was 5 O) 3.01 -0.17 -0.19", "Ga 34 (5 O) 3.26 -0.26 -0.10", "O 166 (InGa2, was InGa3) 3.33 -0.38 -0.28", "O 144 (InGa2) 3.53 0.43 0.11", "In 16 (6 O) 3.59 0.15 -0.04", "Ga 38 (4 O) 3.73 0.42 0.24", "Ga 28 (6 O) 3.77 -0.01 0.16", "Ga 44 (4 O) 3.84 0.30 0.17", "O 91 (InGa2) 3.84 -0.62 -0.06", "Ga 25 (4 O) 3.86 0.33 -0.02", "Ga 47 (5 O) 3.89 0.16 0.38", "O 174 (InGa3) 3.99 0.30 0.00"]}, "initial-state_shifts_in_r²SCAN_of_the_cell's_107_O": {"mean_change_from_the_perfect_film_of_the_13_within_4_Å_eV": 0.26, "greatest_eV": {"here": 1.56, "at_the_same_sites_in_the_perfect_film": 1.06}, "number_over_+0.8_eV": {"here": 2, "at_the_same_sites_in_the_perfect_film": 1}}, "rough_addition_to_the_shifts_beside_the_defect_if_it_were_alone,_with_no_background_or_free_carriers,_as_a_point_charge_in_the_film's_calculated_static_permittivity_eV": 0.2, "mean_seconds_for_one_hole_on_16_vCPUs,_with_the_last_two_starting_from_r²SCAN's_orbitals": {"the start in PBEsol": 222, "r²SCAN": 335, "LAK": 412, "HSE06": 2365}, "run_times": ["r²SCAN ground state, with core levels and field gradients, in VASP, 2 runs (180 atoms): 657 to 1,068 s each on 16 vCPUs (AMD EPYC, Intel Xeon).", "single points with a core hole in r²SCAN, then LAK, then HSE06, in VASP, 2 runs (180 atoms): 2,619 to 4,051 s each on 16 vCPUs (AMD EPYC, Intel Xeon).", "LAK ground state, with core levels and field gradients, in VASP (180 atoms): 1,078 s on 16 vCPUs (AMD EPYC).", "HSE06 ground state, with core levels and field gradients, in VASP (180 atoms): 4,104 s on 16 vCPUs (AMD EPYC)."]}